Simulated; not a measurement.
{"material": "amorphous Ge₂₃In₁₂Se₆₅", "nominal_atomic_percent": {"Ge": 23.0, "In": 12.0, "Se": 65.0}, "how_its_cells_were_made": "A learned potential (a NEP) cooled 6 melts of about 100 atoms (starting temperature 1200 K) at 0.7 K/ps, under 0.3 GPa, and another, PET-MAD, annealed them. VASP, in r²SCAN+rVV10 without spin, then relaxed each glass's atoms and volume at 0 K. The melts were cooled under a load, which was chosen to bring six trial glasses near their measured densities. So fast a quench leaves more disorder than a real glass has, and the composition may really crystallise or unmix.", "cell": "Number 3 of 6. One cell's values scatter about the glass's.", "atoms_in_the_cell": {"Ge": 23, "In": 12, "Se": 65}, "structure": {"method": "A learned potential's quench, last relaxed in r²SCAN+rVV10 by our DFT code.", "cubic_cell_side_angstrom": 14.389, "positions_angstrom": {"Ge": [[13.01, 8.51, 6.22], [6.45, 12.35, 8.48], [12.7, 5.09, 4.31], [12.73, 8.48, 9.65], [2.68, 8.32, 12.61], [4.43, 12.2, 5.49], [10.08, 1.11, 9.57], [5.88, 5.4, 9.46], [3.38, 9.56, 1.38], [7.84, 12.81, 11.26], [3.91, 3.32, 2.81], [3.02, 5.36, 11.56], [1.37, 3.65, 5.33], [6.21, 7.68, 7.49], [2.35, 11.83, 13.32], [9.75, 0.66, 3.39], [4.92, 8.67, 4.44], [8.98, 0.39, 6.88], [0.12, 13.65, 11.89], [13.32, 12.07, 1.04], [10.08, 6.97, 11.75], [6.61, 2.96, 0.45], [7.29, 0.02, 0.03]], "In": [[5.37, 6.44, 1.62], [9.69, 11.92, 2.4], [12.92, 1.52, 0.82], [10.38, 9.5, 14.37], [11.84, 8.6, 3.04], [4.28, 2.6, 10.48], [13.34, 4.65, 7.86], [1.11, 1.23, 8.72], [9.22, 9.0, 8.94], [12.82, 3.04, 11.77], [11.72, 5.63, 0.5], [2.7, 0.35, 4.65]], "Se": [[4.5, 6.82, 12.73], [14.34, 14.03, 1.8], [5.19, 1.08, 14.12], [7.79, 13.81, 2.37], [10.83, 5.75, 2.97], [8.08, 12.58, 6.73], [0.21, 9.99, 7.17], [11.67, 3.9, 6.06], [0.66, 8.72, 9.11], [14.31, 11.47, 13.06], [11.09, 12.14, 0.09], [2.18, 12.2, 4.81], [0.6, 1.45, 6.08], [0.19, 3.53, 9.88], [1.51, 8.67, 0.21], [3.15, 5.12, 1.56], [8.7, 1.9, 5.08], [6.61, 3.71, 10.91], [12.53, 8.12, 0.47], [10.92, 13.21, 4.25], [7.39, 10.74, 10.08], [12.67, 0.55, 12.7], [13.64, 3.9, 14.17], [6.28, 2.89, 2.81], [4.09, 8.15, 6.58], [1.16, 5.43, 6.81], [5.46, 8.91, 0.6], [11.22, 9.67, 5.36], [13.78, 10.6, 2.71], [3.51, 4.97, 9.23], [9.98, 5.07, 13.13], [3.14, 11.94, 1.12], [10.64, 3.21, 10.43], [8.56, 1.89, 13.82], [6.83, 5.17, 14.24], [7.45, 12.22, 13.53], [3.62, 0.91, 8.73], [2.75, 3.24, 12.51], [5.86, 10.84, 4.13], [11.22, 0.21, 7.68], [9.19, 9.43, 2.31], [9.97, 13.79, 11.29], [10.85, 2.3, 2.16], [5.17, 0.03, 5.36], [3.72, 3.72, 5.16], [6.48, 7.01, 3.88], [3.3, 10.43, 11.66], [2.78, 8.68, 3.46], [5.96, 13.85, 10.32], [11.37, 10.36, 9.46], [14.07, 13.57, 9.59], [1.14, 6.82, 11.56], [13.92, 7.22, 4.39], [2.51, 1.49, 2.31], [5.79, 7.76, 9.84], [4.43, 11.46, 7.78], [7.96, 9.03, 6.69], [8.81, 8.81, 12.53], [8.03, 1.73, 8.56], [0.06, 3.81, 3.29], [9.22, 6.47, 9.67], [11.98, 7.03, 7.84], [6.73, 5.35, 7.27], [12.45, 7.21, 11.61], [2.34, 14.09, 12.57]]}}, "density": {"method": "The volume that VASP's r²SCAN+rVV10 gave after the learned potential's quench.", "known_error": "It was about 4% under the measured density in 32 chalcogenide glasses and films.", "g_per_cm3": 4.56}, "thermal_conductivity": {"method": "Calculated by the harmonic theory of Allen and Feldman, in r²SCAN+rVV10 without spin, by our plane-wave PAW DFT code. That relaxed the cell's atoms again at its volume, to 0.003 eV/Å, and found its force constants by perturbation theory, at 300 eV and Γ. They were interpolated to 4×4×4 wavevectors, with the long-ranged forces of the Born charges. A mode's diffusivity sums its couplings to the others by the heat flux, and we gave that sum's delta function a Gaussian's standard deviation of 0.43 meV, which is four spacings of the lower half of the modes. The modes have Bose–Einstein statistics, and the structure is frozen at every temperature. Anharmonicity, the long free paths of sound waves, any electrons' heat and a film's interfaces are left out.", "known_error": "It usually reads low, and it failed its check on changes. For about 35 chalcogenide glasses and films at room temperature, it gave a median of about 0.75 of the measured value, and 0.6 to 1.15 for eight in ten. Most bulk selenides read about 0.7, as did Ge₂Sb₂Te₅, the best-measured film, while one laboratory's films and two Te-rich glasses mostly read high. It followed the changes among bulk Ge–Ga–Se glasses, but among like tellurides it did worse than assuming none. Other temperatures are unchecked, and many such glasses soften or crystallise below 600 K.", "cautions": ["Some of these results are doubtful; see the notes after them."], "at_300_k_w_per_m_k": 0.157, "along_x_y_and_z_at_300_k_w_per_m_k": [0.117, 0.159, 0.196], "by_temperature_w_per_m_k": {"100 K": 0.138, "150 K": 0.149, "200 K": 0.153, "250 K": 0.156, "300 K": 0.157, "400 K": 0.159, "500 K": 0.159, "600 K": 0.16}, "notes_on_the_results": {"cautions": ["In this cell, some interpolated modes away from Γ are imaginary, and are left out."]}}, "dielectric_response": {"method": "Perturbation theory in r²SCAN+rVV10 by our DFT code, on one shifted k-point, with the ions' part from the harmonic modes at Γ. One soft mode can dominate that part in a cell.", "known_error": "These weren't checked against measurements, and defect levels in a quenched cell's gap can inflate them. In 99 chalcogenide cells the electronic constant was a median 6% above that of a method in VASP, and the static one 9%.", "electronic_dielectric_constant": 6.48, "static_dielectric_constant": 10.4, "mean_born_charges_e": {"Ge": 2.43, "In": 2.78, "Se": -1.37}}, "run_times": ["r²SCAN+rVV10 relaxation, perturbation theory with a field and Allen–Feldman sums in our DFT code (100 atoms): 1,240 s on 16 vCPUs (AMD EPYC)."]}